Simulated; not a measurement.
{"formula": "Cs4HClF2", "space_group": "P2/m", "property": "spin–orbit splittings at the band edges", "method": {"name": "r²SCAN with spin–orbit coupling", "program": "dft", "known_error": "In our tests on 11 semiconductors with no atom heavier than tellurium, r²SCAN's split-off energies were typically 5% under the measured ones (in Carrier and Wei, arXiv:cond-mat/0403409), while its gaps are usually too narrow, and its spin splittings have had only one test against measurement (Sakano et al., arXiv:1205.3005)."}, "notes": ["The bands, and so the gap, were made self-consistent with spin–orbit coupling, with no atom moved.", "The crystal has an inversion, which with time reversal keeps every level twofold, so no band's spins are split.", "Coordinates of k are in the reciprocal axes of the conventional cell.", "The remaining notes are on the crystal's structure and ground state.", "The gap in r²SCAN+rVV10 is typically 20 to 30% too narrow, by our tests."], "structure": {"cell": {"a": 7.669, "b": 4.409, "c": 7.815, "beta": 109.01}, "sites": [["Cs", "2m", 0.2284, 0, 0.7147], ["Cs", "2n", 0.2487, 0.5, 0.2766], ["H", "1a", 0, 0, 0], ["Cl", "1e", 0.5, 0.5, 0], ["F", "1f", 0, 0.5, 0.5], ["F", "1g", 0.5, 0, 0.5]], "relaxed_in": "r²SCAN+rVV10", "starting_structure": "a calculated one from the Alexandria database"}, "values": {"r²SCAN_gap_without_the_coupling_eV": 3.62, "r²SCAN_gap_with_the_coupling_eV": 3.62, "valence_top_at": "zone-boundary point k = (0.5, 0.5, 0)", "conduction_bottom_at": "Γ", "valence_spin_splitting_meV": 0, "valence_spin_splitting_coefficient_α_eV_Å": 0, "conduction_spin_splitting_meV": 0, "conduction_spin_splitting_coefficient_α_eV_Å": 0}, "ground_state": {"method": "r²SCAN+rVV10", "program": "dft", "energy_above_hull_meV_per_atom": 37, "magnetic_order": "none"}, "notes_on_the_results": {"notes": ["Without the coupling, neither edge is a threefold level that lies clear of the other bands, so no split-off energy is given."]}, "run_times": {"this_property": ["r²SCAN single point, 2 runs (8 atoms): 6 s (36 k-points) and 20 s (144 k-points) on 4 vCPUs (Intel Xeon).", "r²SCAN single point with band energies (8 atoms, 36 k-points, bands at 109 k-points): 7 s on 16 vCPUs (Intel Xeon).", "r²SCAN single point with band energies (8 atoms, 36 k-points, bands at 56 k-points): 22 s on 4 vCPUs (Intel Xeon).", "r²SCAN+SOC single point with band energies (8 atoms, 36 k-points, with a search for the band edges over many further k-points): 10 s on 16 vCPUs (Intel Xeon).", "Together these used 7.7 vCPU-minutes."]}}